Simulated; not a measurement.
{"formula": "Mn4P6ON12", "space_group": "I-43m", "property": "electronic permittivity and Born charges", "method": {"name": "HSE06 perturbation theory, with the ions held, on the structure from r²SCAN, in its magnetic order and averaged over that order's domains", "program": "dft", "known_error": "In our tests of HSE06 on 15 magnetic insulators, beside four in which it gave no value or didn't finish, the electronic permittivity was typically 6% from the measured one, and no crystal's mean error was much over 10%, except in two compounds of Eu, whose values were 20 and 51% too high."}, "notes": ["The indices and the reflectance, at normal incidence, hold well below the gap and above the vibrations, and the polarisability is by Clausius and Mossotti's relation.", "Tensors have x along a and y in the plane of a and b, and a Born tensor is that of the atom at its site's listed position, with a row for each direction of the field.", "The structure's stability wasn't tested in HSE06.", "The remaining notes are on the crystal's structure and ground state.", "r²SCAN can choose the wrong magnetic order, or give one to a crystal that really has none."], "caution": "The crystal's structure or ground state is in some doubt; see the notes after the results.", "structure": {"cell": {"a": 8.143}, "sites": [["Mn", "8c", 0.1473, 0.1473, 0.1473], ["P", "12d", 0.25, 0.5, 0], ["O", "2a", 0, 0, 0], ["N", "24g", 0.1398, 0.1398, 0.4082]], "relaxed_in": "r²SCAN", "starting_structure": "a guess, made by putting other elements into another crystal's structure, and relaxing or resizing it with learned potentials"}, "values": {"electronic_permittivity": 4.02, "refractive_index": 2.0, "principal_refractive_indices": [2.004, 2.004, 2.004], "birefringence": 0.0, "reflectance_below_the_gap": 0.112, "electronic_polarisability_Å3_per_formula_unit": 32.3, "electronic_permittivity_tensor": [[4.02, 0, 0], [0, 4.02, 0], [0, 0, 4.02]], "born_charges_e": [{"site": "Mn", "mean": 2.2, "tensor": [[2.2, 0.13, 0.13], [0.13, 2.2, 0.13], [0.13, 0.13, 2.2]]}, {"site": "P", "mean": 3.82, "tensor": [[4.22, 0, 0], [0, 3.61, 0.4], [0, -0.4, 3.61]]}, {"site": "O", "mean": -2.06}, {"site": "N", "mean": -2.47, "tensor": [[-2.58, 1.02, 0.2], [1.02, -2.58, 0.2], [0.01, 0.01, -2.24]]}]}, "ground_state": {"method": "r²SCAN", "program": "dft", "energy_above_hull_meV_per_atom": 0, "magnetic_order": "antiferromagnetic"}, "notes_on_the_results": {"notes": ["The remaining notes are on the crystal's structure and ground state.", "In its magnetic order, a distortion strains the crystal by up to 0.4% and shifts atoms by up to 0.02 Å, which is averaged out in the structure that is given.", "Without a U, the gap in r²SCAN of a compound with moments on an open d shell can be several times too narrow."]}, "run_times": {"this_property": ["HSE06 single point (23 atoms, 2×2×2 k-mesh, spin-polarised): 20 s on 16 vCPUs (AMD EPYC).", "HSE06 DFPT permittivity and Born charges with their ground state (23 atoms, 2×2×2 k-mesh, further k-points of its own for the field's response, spin-polarised): 3.6 min on 16 vCPUs (AMD EPYC).", "Together these used 63 vCPU-minutes."]}}